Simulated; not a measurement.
{"formula": "KNaLa2Br8", "space_group": "P2/m", "property": "spin–orbit splittings at the band edges", "method": {"name": "r²SCAN with spin–orbit coupling", "program": "dft", "known_error": "In our tests on 11 semiconductors with no atom heavier than tellurium, r²SCAN's split-off energies were typically 5% under the measured ones (in Carrier and Wei, arXiv:cond-mat/0403409), while its gaps are usually too narrow, and its spin splittings have had only one test against measurement (Sakano et al., arXiv:1205.3005)."}, "notes": ["The bands, and so the gap, were made self-consistent with spin–orbit coupling, with no atom moved.", "The crystal has an inversion, which with time reversal keeps every level twofold, so no band's spins are split.", "Coordinates of k are in the reciprocal axes of the conventional cell.", "The remaining notes are on the crystal's structure and ground state.", "The gap of a halide in r²SCAN+rVV10 is typically 25 to 35% too narrow, by our tests."], "structure": {"cell": {"a": 6.8, "b": 9.1, "c": 7.041, "beta": 92.53}, "sites": [["K", "1a", 0, 0, 0], ["Na", "1b", 0, 0.5, 0], ["La", "2l", 0.5, 0.2549, 0.5], ["Br", "2m", 0.263, 0, 0.6316], ["Br", "2n", 0.2583, 0.5, 0.6493], ["Br", "4o", 0.2555, 0.2693, 0.1564]], "relaxed_in": "r²SCAN+rVV10", "starting_structure": "a calculated one from the Alexandria database"}, "values": {"r²SCAN_gap_without_the_coupling_eV": 4.03, "r²SCAN_gap_with_the_coupling_eV": 3.88, "valence_top_at": "Γ", "conduction_bottom_at": "zone-boundary point k = (0.5, 0, −0.5)", "valence_spin_splitting_meV": 0, "valence_spin_splitting_coefficient_α_eV_Å": 0, "conduction_spin_splitting_meV": 0, "conduction_spin_splitting_coefficient_α_eV_Å": 0}, "ground_state": {"method": "r²SCAN+rVV10", "program": "dft", "energy_above_hull_meV_per_atom": 100, "magnetic_order": "none"}, "notes_on_the_results": {"notes": ["Without the coupling, neither edge is a threefold level that lies clear of the other bands, so no split-off energy is given."]}, "run_times": {"this_property": ["r²SCAN single point, 2 runs (12 atoms): 14 s (24 k-points) and 14 s (96 k-points) on 4 vCPUs.", "r²SCAN single point with band energies, 2 runs (12 atoms, 24 k-points): 10 s (bands at 58 k-points) and 12 s (bands at 81 k-points) on 16 vCPUs (Intel Xeon).", "r²SCAN single point with band energies (12 atoms, 24 k-points, bands at 10 k-points): 7 s on 4 vCPUs (AMD EPYC).", "r²SCAN+SOC single point with band energies (12 atoms, 24 k-points, with a search for the band edges over many further k-points): 9 s on 16 vCPUs (AMD EPYC).", "Together these used 11 vCPU-minutes."]}}